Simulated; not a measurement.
{"formula": "CaAg2CuF6", "space_group": "P2_1/c", "property": "orbital make-up of the electronic states", "method": {"name": "r²SCAN+U (U = 3 eV on Cu), with Löwdin's projections of the states", "program": "our DFT code", "known_error": "In our tests on eleven compounds of Cr to Ni, VASP's U, which acts on other orbitals than our DFT code's, gave the d states 1 to 9 points more of the valence edge, in one made the lowest empty state another band's, and moved the d states' centre up by up to 0.4 eV and the anion's p down by up to 0.6 in the five where those were compared, while another choice of orbitals often changes a share by 10 to 60% of itself."}, "notes": ["Our DFT code projects the states on free atoms' orbitals, made orthogonal by Löwdin's method, and our own script averages over energy, so counts and shares are approximate.", "A shell's centre is the mean energy of the middle 80% of its filled states, over all its element's atoms, and its marks are the means around their 10% and 90% points. Its count includes its share of the bonds, so a formally empty shell has one too.", "What a shell has below the lowest energy that is counted, as in the 2s bands of N, O and F, is left out, so its count can be short.", "Energies are from the valence-band top, and states are counted down to −12 eV. A shell may have gaps between its marks, so its centre is a mean and needn't be a level. Weight in a distant band can pull a mark far out, and the centre too.", "The U lowers the filled states of the shell that it acts on and raises the empty ones, so these figures depend on its size.", "The shares of the highest filled and the lowest empty state are means over any states that are degenerate with them. Those within 0.3 eV can differ, since a flatter band nearby can outweigh that state.", "The rest of the states lies in shells that aren't named, such as most elements' outer s, or in no orbital, as between the atoms. Most metals' empty p shells aren't projected on, so their neighbours' counts and shares take in part of that weight.", "The empty d shell of Ca is projected on for the shares, and not for the counts.", "The d shell of Ca is wide enough to take in part of the neighbours' states, so its weight in the filled states can be too high.", "The remaining notes are on the crystal's structure and ground state.", "In our tests on five chlorides and bromides, the gap in r²SCAN with a U was up to 1.5 eV too narrow. We have tested no fluoride, whose gap may be several eV too narrow.", "r²SCAN+U can choose the wrong magnetic order, or give one to a crystal that really has none.", "Where Cu is beyond divalent, the gap and the moments can be false: r²SCAN with a U gave both to LaCuO₃, whose films are paramagnetic metals (Wang et al., arXiv:2504.07369, 2025)."], "caution": "The crystal's structure or ground state is in some doubt; see the notes after the results.", "structure": {"cell": {"a": 5.64, "b": 5.706, "c": 10.057, "beta": 121.78}, "sites": [["Ag", "4e", 0.2709, 0.0462, 0.754], ["Ca", "2a", 0, 0, 0], ["Cu", "2d", 0.5, 0, 0.5], ["F", "4e", 0.1415, 0.043, 0.2509], ["F", "4e", 0.2858, 0.6911, 0.0581], ["F", "4e", 0.3727, 0.2239, 0.0564]], "relaxed_in": "r²SCAN+U (U = 3 eV on Cu)", "starting_structure": "a calculated one from the Alexandria database"}, "values": {"filled_shells": {"Ag 4d": {"electrons_per_atom": 10.0, "centre_eV": -0.7, "lower_mark_eV": -2.4, "upper_mark_eV": -0.2}, "Cu 3d": {"electrons_per_atom": 9.1, "centre_eV": -3.5, "lower_mark_eV": -5.9, "upper_mark_eV": -1.6}, "F 2p": {"electrons_per_atom": 5.7, "centre_eV": -3.65, "lower_mark_eV": -5.1, "upper_mark_eV": -1.7}}, "shares_within_0.3_eV_of_the_valence_band_top_percent": {"Ag 4d": 77, "F 2p": 21, "Cu 3d": 1, "the rest": 1}, "shares_within_0.3_eV_of_the_conduction_band_bottom_percent": {"Cu 3d": 79, "F 2p": 16, "Ca 3d": 1, "the rest": 3}, "shares_of_the_highest_filled_state_percent": {"Ag 4d": 74, "F 2p": 24, "the rest": 1}, "shares_of_the_lowest_empty_state_percent": {"Cu 3d": 80, "F 2p": 15, "Ca 3d": 1, "Ag 4d": 1, "the rest": 4}, "other_spins_edge_below_the_valence_band_top_eV": 0.01, "other_spins_edge_above_the_conduction_band_bottom_eV": 0.24, "top_and_bottom_have_opposite_spins": true}, "ground_state": {"method": "r²SCAN+U", "program": "our DFT code", "energy_above_hull_meV_per_atom": 48, "magnetic_order": "ferromagnetic", "kind_of_order_is_decided_in_this_method": false}, "notes_on_the_results": {"notes": ["The remaining notes are on the crystal's structure and ground state.", "The magnetic order is undecided, since the lowest states are too close to rank with confidence.", "The electrons with a U may settle in several states, and this is the lowest that a search found in this cell."]}, "run_times": {"this_property": ["Our DFT code, r²SCAN+U single point with density of states, 2 runs (20 atoms, 75 k-points, 700-point k-mesh for the density of states, spin-polarised): 89 s to 1.9 min each on 16 vCPUs (AMD EPYC).", "Of these, the runs added for the analysis of the shells (methods run: r²SCAN+U) used 24 vCPU-minutes.", "Of these, the runs added for the analysis of the band edges (methods run: r²SCAN+U) used 30 vCPU-minutes.", "A calculation may also rest on runs that weren't added for it."]}}